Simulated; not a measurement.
{"formula": "Na2LiPaSe4", "space_group": "P2/m", "property": "orbital make-up of the electronic states", "method": {"name": "r²SCAN+rVV10, with Löwdin's projections of the states", "program": "our DFT code", "known_error": "In our tests on 61 crystals, our DFT code and VASP agreed within 0.05 eV on a centre and 1 point on a share nine times in ten, but another choice of orbitals often changes a share by 10 to 60% of itself, and typically moves a centre by 0.1 eV, or by 0.3 for an early metal's d and 0.7 for a metal's p."}, "notes": ["Our DFT code projects the states on free atoms' orbitals, made orthogonal by Löwdin's method, and our own script averages over energy, so counts and shares are approximate.", "A shell's centre is the mean energy of the middle 80% of its filled states, over all its element's atoms, and its marks are the means around their 10% and 90% points. Its count includes its share of the bonds, so a formally empty shell has one too.", "Energies are from the valence-band top, and states are counted down to −12 eV, or −17 for Pa 6d and Se 4p. A shell may have gaps between its marks, so its centre is a mean and needn't be a level. Weight in a distant band can pull a mark far out, and the centre too.", "In reality the 5f states of Pa are much changed by spin–orbit coupling and by correlation, which are left out, so their figures are only a rough guide.", "The shares of the highest filled and the lowest empty state are means over any states that are degenerate with them. Those within 0.3 eV can differ, since a flatter band nearby can outweigh that state.", "The rest of the states lies in shells that aren't named, such as most elements' outer s, or in no orbital, as between the atoms. Most metals' empty p shells aren't projected on, so their neighbours' counts and shares take in part of that weight.", "The d shell of Pa is wide enough to take in part of the neighbours' states, so its weight in the filled states can be too high.", "These states are calculated without spin–orbit coupling, which would split Se 4p.", "The remaining notes are on the crystal's structure and ground state.", "Few compounds of Pa have been made, so a missing competing phase is likelier than usual.", "The gap in r²SCAN+rVV10 is typically 20 to 30% too narrow, by our tests.", "With spin–orbit coupling a gap in r²SCAN+rVV10 is usually too narrow, so it needn't be nearer the real one than the gap without."], "values": {"filled_shells": {"Pa 6d": {"electrons_per_atom": 2.8, "centre_eV": null, "lower_mark_eV": null, "upper_mark_eV": -1.2}, "Pa 5f": {"electrons_per_atom": 1.7, "centre_eV": -1.04, "lower_mark_eV": -2.6, "upper_mark_eV": -0.4}, "Se 4p": {"electrons_per_atom": 4.7, "centre_eV": -1.6, "lower_mark_eV": -3.0, "upper_mark_eV": -0.4}}, "shares_within_0.3_eV_of_the_valence_band_top_percent": {"Se 4p": 91, "Pa 5f": 6, "Pa 6d": 2, "the rest": 2}, "shares_within_0.3_eV_of_the_conduction_band_bottom_percent": {"Pa 5f": 94, "Pa 6d": 3, "Se 4p": 2, "the rest": 1}, "shares_of_the_highest_filled_state_percent": {"Se 4p": 94, "Pa 5f": 2, "Pa 6d": 2, "the rest": 1}, "shares_of_the_lowest_empty_state_percent": {"Pa 5f": 97, "the rest": 3}}, "structure": {"cell": {"a": 6.837, "b": 4.17, "c": 7.143, "beta": 108.16}, "sites": [["Na", "1a", 0, 0, 0], ["Na", "1e", 0.5, 0.5, 0], ["Li", "1f", 0, 0.5, 0.5], ["Pa", "1g", 0.5, 0, 0.5], ["Se", "2m", 0.2535, 0, 0.7273], ["Se", "2n", 0.2579, 0.5, 0.2739]], "relaxed_in": "r²SCAN+rVV10", "starting_structure": "a calculated one from the Alexandria database"}, "ground_state": {"method": "r²SCAN+rVV10", "program": "our DFT code", "energy_above_hull_meV_per_atom": 23, "magnetic_order": "none"}, "notes_on_the_results": {"notes": ["Part of Pa 6d lies far down, among the s bands, which pull its lower mark down to −11.8 eV, and can pull its centre too, which comes out at −3.69 eV, so neither is given as a value."]}, "run_times": {"this_property": ["Our DFT code, r²SCAN+rVV10 single point with density of states (8 atoms, 96 k-points, 936-point k-mesh for the density of states): 29 s on 16 vCPUs (Intel Xeon)."]}}